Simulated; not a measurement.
{"formula": "Rb2ZrS3", "space_group": "Cmcm", "property": "band gap", "method": {"name": "HSE06, without phonons or spin–orbit coupling, but for the values that name the coupling", "program": "dft", "known_error": "In our tests on 150 semiconductors to which it gave 1 to 4 eV, HSE06 missed the measured gap by 0.3 eV on average, and was up to about 1 eV too narrow in ionic ones."}, "notes": ["Coordinates of k are in the reciprocal axes of the conventional cell."], "structure": {"cell": {"a": 12.181, "b": 8.785, "c": 6.828}, "sites": [["Rb", "8g", 0.1573, 0.1635, 0.25], ["Zr", "4c", 0, 0.586, 0.25], ["S", "4c", 0, 0.8534, 0.25], ["S", "8e", 0.3595, 0, 0]], "relaxed_in": "r²SCAN+rVV10", "starting_structure": "a calculated one, made by putting other elements into a structure from the Materials Project or the Crystallography Open Database and relaxing it with the learned potential PET-OMat"}, "values": {"band_gap_eV": 2.62, "gap_type": "direct", "valence_top_at": "zone-boundary point k = (1, 0, 0)", "conduction_bottom_at": "zone-boundary point k = (1, 0, 0)", "least_direct_gap_eV": 2.62, "band_gap_with_spin_orbit_eV": 2.62}, "ground_state": {"method": "r²SCAN+rVV10", "program": "dft", "energy_above_hull_meV_per_atom": 0, "band_gap_eV": 2.04, "magnetic_order": "none"}, "notes_on_the_results": {"notes": ["Spin–orbit coupling doesn't change the gap in r²SCAN on this structure, and so is taken not to change HSE06's."]}, "run_times": {"this_property": ["HSE06 single point with band energies (12 atoms, 36 k-points, bands at 2 k-points): 13 s on 16 vCPUs (AMD EPYC).", "r²SCAN single point, 2 runs (12 atoms): 10 s (36 k-points) and 19 s (120 k-points) on 4 vCPUs (Intel Xeon).", "r²SCAN single point with band energies (12 atoms, 36 k-points, bands at 58 k-points): 5 s on 16 vCPUs (AMD EPYC).", "r²SCAN single point with band energies (12 atoms, 36 k-points, bands at 4 k-points): 10 s on 4 vCPUs (Intel Xeon).", "r²SCAN+SOC single point with band energies (12 atoms, 36 k-points, with a search for the band edges over many further k-points): 10 s on 16 vCPUs (AMD EPYC).", "Together these used 10 vCPU-minutes.", "Of these, the runs added for a study of the band edges with spin–orbit coupling (methods run: r²SCAN, r²SCAN+SOC) used 6.6 vCPU-minutes.", "A calculation may also rest on runs that weren't added for it."]}}